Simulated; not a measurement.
{"property": "binding of a point defect to a dislocation", "host": "GaN", "host_structure": "wurtzite", "dislocation": "threading edge (a-type) dislocation", "burgers_vector": "1/3⟨11-20⟩, 3.18 Å long", "line": "[0001]", "glide_plane": "{1-100}", "form": "8 ring (rings as seen along the line), which in r²SCAN lies 0.12 eV/Å above the lowest form found", "defect": "Be in place of Ga", "series": ["Substitutes for Ga, and its vacancy, at the threading edge (a-type) dislocation (8 ring) in GaN, by defect", "Be in place of Ga at the dislocations of GaN, by dislocation"], "definition": "The defect's energy in the perfect crystal less that at its best place found at the core, each over the same cell without it, so that a positive value means attraction. The defect is defined by the atoms added and removed, and may take any shape. The main value has the Fermi level at the middle of each method's own gap, and on each side the charge that HSE06 makes stable there, among those found. The cores' own bands keep their filling.", "cell": "A periodic cell of 680 atoms, 10.4 Å long along the line, has two straight dislocations of opposite sign. Each lies 18 Å from the nearest other, and the cell was strained to cancel its mean stress, except along the line. One dislocation takes the defect.", "method": "Plane-wave PAW DFT in our DFT code, at 0 K, with no vibrations or spin–orbit coupling. Every run has a cutoff of 330 eV (the middle of its fade, and below the program's default for many elements) and Gaussian smearing of 0.01 eV. r²SCAN relaxed the structures, at its own lattice. The values in HSE06 and a dielectric-dependent r²SCAN hybrid (18.4% exact exchange, which is 1/ε∞ in r²SCAN) are single points on those. Each supercell's energy follows our DFT code's search for lower electronic states, magnetic ones included. The reference is a perfect supercell of 672 atoms with the same length along the line. Forces are under 0.02 eV/Å, at the k-point (¼, ¼, ¼). Charged cells have Kumagai and Oba's correction, with r²SCAN's static permittivity (a mean of 9.9), and the two cells are aligned by the potential at the atoms farthest from the cores. A charge counts only where our own test finds its carriers bound to the defect, and not spread through the cell or along a core. A carrier that only a hybrid's own relaxation would trap is missed.", "search": "At the core the learned potential PET-MAD made 61 relaxations, from unlike sites and from random leaps. At each charge of the main search another learned potential relaxed 41 starts. DFT relaxed 7 structures: the lowest of those and some sites picked for their strain or bonding, and at other charges its own lowest. The perfect crystal was searched likewise, with 8 in DFT.", "known_errors": "This kind of calculation missed its small check against measurements. In Si, r²SCAN binds neutral O 44% and neutral B 90% more strongly than measured, and neutral Au 53% more weakly, though measurements average over sites. A weaker check of sites, mostly against images of nitride alloys, passed with 9 of 10: in eight cases in GaN, AlN and diamond (four from one experiment) r²SCAN puts the solute on the observed side of the core, as its size alone would, and in GaN it picks the dislocation that gathers more Al, but not the one that gathers more Mg. Binding energies in other hosts, and the charge levels, are unchecked. In 15 repeats, a cell with 1.8 times the atoms changed r²SCAN's binding by 0.025 eV (3%) on average, and by up to 0.08 eV (20%) for a charged dopant in GaAs. In 5, a longer line changed it by 0.016 eV (1%) on average. In 29 random cases, two searches from different seeds, one twice as wide and neither with exchanges of atoms, gave main values within 0.05 eV in 25. For a vacancy and an interstitial in SiC they differed by 0.6 and 0.7 eV (19 and 66%). In 6 cases the energy at some charge differed by over 0.1 eV, so the other charges and the levels are less sure. On 67 bindings in 14 semiconductors, r²SCAN in VASP differed by 0.024 eV (2%) on average, and at most by 0.18 eV (43%), for Cu in InP. That leaves out five in which VASP ended in another spin state, and those in which it gave no value. In 58 tests of r²SCAN, PBEsol and RPBE on small cells, these settings gave forces within 0.5% of those at 600 eV with the default cores.", "charge": {"at_the_core": -1, "in_the_perfect_crystal": -1}, "binding_energy_eV": {"r²SCAN": 1.75, "HSE06": 1.87, "dielectric-dependent r²SCAN hybrid": 1.91}, "agreement": "All find attraction. They span 0.16 eV, or 9% of their mean size.", "by_charge": {"+1": {"r²SCAN at the core": "leaves holes in a band", "r²SCAN in the perfect crystal": "leaves holes in a band"}, "0": {"r²SCAN at the core": "3 N at 1.61 Å, 1.0 μB", "r²SCAN in the perfect crystal": "3 N at 1.72 Å, 1.0 μB, and metastable, as freeing carriers to a band gains 0.09 eV"}, "−1": {"r²SCAN at the core": "3 N at 1.59–1.62 Å, 0.0 μB", "r²SCAN in the perfect crystal": "4 N at 1.83 Å, 0.0 μB", "binding_eV": {"r²SCAN": 1.75, "HSE06": 1.87}}}, "charge_levels": {"about": "Transitions between the charges that count, in eV above the perfect crystal's valence edge, so with no shallow, hydrogen-like ones. HSE06 has only the charges that r²SCAN makes stable, or nearly so, in or near its gap, at the core or in the crystal. The core's are given only within the window in which the clean core stays neutral, as judged by the clean array's bands and by opening or forming a bond to trap two carriers, with like trials of one. Here it's narrowed by a deeper trap, which separate runs found by relaxing a guest's charged form without the guest.", "r²SCAN": {"crystal's_gap": 2.37, "in_the_perfect_crystal": "none found", "window": [0.5, 2.03], "at_the_core": {"0/−1": 0.82}, "binding_eV_with_the_Fermi_level_at_the_window's_ends": [2.07, 1.75]}, "HSE06": {"crystal's_gap": 3.21, "in_the_perfect_crystal": {"0/−1": 0.39}, "window": [0.65, 2.76], "at_the_core": {"0/−1": 1.17}, "binding_eV_with_the_Fermi_level_at_the_window's_ends": [2.39, 1.87]}}, "by_place": {"about": "r²SCAN's binding at each unlike place that it relaxed, with the charge −1 there and in the perfect crystal. ", "columns": ["x from the core's middle (Å)", "y", "the clean site's volume (% over the crystal's)", "nearest atoms", "binding (eV)"], "rows": [[-0.1, -1.0, 6.8, "3 N at 1.59–1.62 Å", 1.75], [1.4, -1.4, -8.3, "4 N at 1.67–1.80 Å", 0.69], [-1.6, -3.3, -7.3, "4 N at 1.72–1.80 Å", 0.67], [-12.0, 0.3, -1.0, "4 N at 1.80–1.84 Å", 0.07, "between the dislocations"]]}, "structures_in_r²SCAN": {"about": "Of the main states. Atoms are given in Å from the guest, with z along the line, and at the core y normal to {1-100}. The crystal's nearest neighbours are 1.95 Å apart. A Löwdin charge depends on its basis, and suits only a comparison of the two places.", "clean_core": {"period_ang": 5.18, "in_5.18_ang_of_line": {"rings_of_3_4_5_or_7_atoms": {}, "atoms_without_their_four_usual_neighbours": {"Ga bonded to 3 N": 1, "N bonded to 3 Ga": 1}}, "shortest_and_longest_bonds_ang": {"Ga–N": [1.82, 2.22]}, "least_and_greatest_bond_angle_deg": [90, 129]}, "at_the_core": {"ang_from_the_core's_middle": 1.0, "side": "the extra half-plane's (compressed)", "clean_site's_Voronoi_volume_percent_over_the_crystal's": 6.8, "clean_site's_neighbours": {"N": 3}, "electron's_potential_energy_at_the_clean_site_over_the_far_atoms'_eV": -0.44, "nearest_atoms": "3 N at 1.59–1.62 Å", "ang_off_its_site": 0.28, "host_atoms_that_moved_over_0.3_bonds": 0, "Lowdin_charge_e": 1.58, "moment_added_to_the_cell_muB": 0.0, "charge_correction_eV": 0.05, "atoms": ["Be 0.00 0.00 0.00", "N 0.00 0.43 1.53", "N -1.37 -0.44 -0.76", "N 1.36 -0.46 -0.76", "Ga -1.48 -2.22 -0.09", "Ga 1.48 -2.23 -0.09", "Ga 2.56 0.81 -0.06", "Ga -2.57 0.82 -0.06", "Ga -1.39 -0.38 2.42", "Ga 1.39 -0.40 2.41", "Ga -1.42 -0.38 -2.65", "Ga 1.42 -0.40 -2.65", "N -1.49 -2.22 1.83", "N 1.49 -2.23 1.83", "N 1.91 2.61 -0.69", "N 0.00 -3.23 -0.76", "N -1.93 2.63 -0.69", "Ga -0.02 3.33 -0.03", "N 2.73 0.86 1.87", "N -2.73 0.88 1.87", "N 0.01 0.58 -3.37"]}, "in_the_perfect_crystal": {"nearest_atoms": "4 N at 1.83 Å", "ang_off_its_site": 0.0, "host_atoms_that_moved_over_0.3_bonds": 0, "Lowdin_charge_e": 1.56, "moment_added_to_the_cell_muB": 0.0, "charge_correction_eV": 0.05, "atoms": ["Be 0.00 0.00 0.00", "N 1.49 -0.86 -0.60", "N 0.00 1.72 -0.60", "N -1.49 -0.86 -0.60", "N 0.00 0.00 1.83", "Ga 0.00 1.79 2.54", "Ga 1.55 -0.90 2.54", "Ga -1.55 -0.90 2.54", "Ga -1.56 -0.90 -2.54", "Ga 1.56 -0.90 -2.54", "Ga 0.00 1.80 -2.54", "Ga 1.55 2.70 -0.01", "Ga -1.55 2.70 -0.01", "Ga 1.56 -2.70 -0.01", "Ga -3.12 0.00 -0.01", "Ga 3.12 0.00 -0.01", "Ga -1.56 -2.70 -0.01", "N 0.00 0.00 -3.26"]}}, "run_times": ["r²SCAN relaxation of the host alone in the dipole's cell, with a search for lower electronic states, in our DFT code (680 atoms): 1,029 s on 32 vCPUs (AMD EPYC).", "a search of a defect's sites and shapes, with the learned potential PET-MAD, 2 runs (672 to 680 atoms): 184 to 201 s each on 16 vCPUs (Intel Xeon).", "r²SCAN relaxation of the defect in the dipole's cell, with a search for lower electronic states, in our DFT code, 7 runs (680 atoms): 40 to 235 s each on one H100.", "relaxations with a learned potential, and not DFT, 6 runs (672 to 680 atoms): 4 to 27 s each on one shared H100.", "HSE06 single point of the defect in the dipole's cell, with a search for lower electronic states, in our DFT code, 2 runs (680 atoms): 91 to 114 s each on one H100.", "HSE06 single point of the host alone in the dipole's cell, with a search for lower electronic states, in our DFT code (680 atoms): 77 s on one H200.", "r²SCAN relaxation of carriers that the clean core traps, in the dipole's cell, with a search for lower electronic states, in our DFT code, 2 runs (680 atoms): 3,060 to 13,334 s each on 32 vCPUs (AMD EPYC).", "r²SCAN relaxation of carriers that the clean core traps, in the dipole's cell, with a search for lower electronic states, in our DFT code, 7 runs (680 atoms): 47 to 89 s each on one H100.", "r²SCAN relaxation of the host after the guest has left, in the dipole's cell, with a search for lower electronic states, in our DFT code (680 atoms): 53 s on one H100.", "HSE06 single point of carriers that the clean core traps, in the dipole's cell, with a search for lower electronic states, in our DFT code (680 atoms): 86 s on one H100.", "dielectric-dependent r²SCAN hybrid single point of the defect in the dipole's cell, with a search for lower electronic states, in our DFT code (680 atoms): 111 s on one H100.", "dielectric-dependent r²SCAN hybrid single point of the host alone in the dipole's cell, with a search for lower electronic states, in our DFT code (680 atoms): 110 s on one H100.", "r²SCAN relaxation of the host alone in the perfect supercell, with a search for lower electronic states, in our DFT code (672 atoms): 531 s on 32 vCPUs (AMD EPYC).", "r²SCAN relaxation of the defect in the perfect supercell, with a search for lower electronic states, in our DFT code, 8 runs (672 atoms): 37 to 81 s each on one H100.", "HSE06 single point of the defect in the perfect supercell, with a search for lower electronic states, in our DFT code, 2 runs (672 atoms): 82 to 86 s each on one H100.", "HSE06 single point of the host alone in the perfect supercell, with a search for lower electronic states, in our DFT code (672 atoms): 81 s on one H100.", "dielectric-dependent r²SCAN hybrid single point of the defect in the perfect supercell, with a search for lower electronic states, in our DFT code (672 atoms): 106 s on one H100.", "dielectric-dependent r²SCAN hybrid single point of the host alone in the perfect supercell, with a search for lower electronic states, in our DFT code (672 atoms): 99 s on one H200."]}